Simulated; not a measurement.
{"formula": "HgBeSe2", "space_group": "I-42d", "property": "point defect", "of": {"defect": "Se vacancy"}, "method": {"name": "r²SCAN supercell at one k-point, searched from several starting structures in PBEsol, corrected for its size, and set against HSE06's band edges", "program": "VASP 6.6.1, with our DFT code for the band edges and the permittivity, and pydefect 0.10.1 for the correction", "known_error": "Seven anion vacancies' levels were 0.6 eV from measured ones on average; formation energies were 0.5 eV off for Schottky and Frenkel pairs, nearly all in halides, and a like calculation of neutral oxygen vacancies was 0.8 eV off."}, "notes": ["Charges from +2 to −2 were calculated, in a supercell of 48 atoms whose images lie 10.6 Å apart. There, at one mean-value k-point, away from Γ, VASP relaxed 14 defect structures with PBEsol, and then, with r²SCAN, the best at each charge that the defect held. A relaxation stops, often at its first step in the second functional, once it is predicted to gain under 4 meV more in the first or 8 meV in the second, and that gain is counted. One that runs out of steps may have up to 50 meV left. The size correction (after Kumagai and Oba) uses a static permittivity of 14.3 to 17.9 by axis.", "The remaining notes are on the crystal's structure and ground state.", "The gap in r²SCAN is typically 20 to 30% too narrow, by our tests."], "caution": "Some of these results are doubtful; see the notes after them.", "values": {"host_band_gap_eV": 1.86, "stable_charges": [2, 0, -2], "transition_levels": [{"charges": "+2/0", "above_valence_band_eV": 0.72, "below_conduction_band_eV": 1.13}, {"charges": "0/-2", "above_valence_band_eV": 1.78, "below_conduction_band_eV": 0.08}], "formation_energy_with_fermi_level_at_valence_band_top_eV": {"+2": -0.06, "0": 1.39, "-1": 3.3, "-2": 4.96}, "formation_energy_with_fermi_level_in_mid_gap_eV": 1.39, "growth_for_these_energies": {"favours_the_defect": "most", "chemical_potentials_from_elements_at_0_K_eV": {"Se": -0.52}, "in_equilibrium_with": ["the phases into which the crystal would decompose, in its place", "elemental Hg", "solid HgSe from the Materials Project"]}, "opposite_growth": {"chemical_potentials_from_elements_at_0_K_eV": {"Se": 0.0}, "in_equilibrium_with": ["the phases into which the crystal would decompose, in its place", "elemental Se"], "adds_to_formation_energy_eV": 0.52}}, "structure": {"cell": {"a": 5.743, "c": 10.849}, "sites": [["Hg", "4a", 0, 0, 0], ["Be", "4b", 0, 0, 0.5], ["Se", "8d", 0.3128, 0.25, 0.125]], "relaxed_in": "r²SCAN", "starting_structure": "a calculated one from the Alexandria database"}, "ground_state": {"method": "r²SCAN", "program": "our DFT code", "energy_above_hull_meV_per_atom": 30, "magnetic_order": "none"}, "notes_on_the_results": {"notes": ["Aligned by the mean electrostatic potential, HSE06's valence-band top lies 0.29 eV below r²SCAN's, and its conduction-band bottom 0.18 eV above r²SCAN's, whose gap is 1.38 eV with the supercell's settings. These values leave out spin–orbit coupling, which narrows the ground state's gap by 0.08 eV. Unless it is said below, a deep level stays put while those edges move, so its depth changes by that edge's shift.", "The level (+2/0) takes more than one electron at once (negative U), and there the charge +1 lies 0.46 eV higher with its electron self-trapped (and its self-interaction taken out). The level (0/−2) takes more than one electron at once (negative U), and there the charge −1 lies 0.12 eV higher.", "At a charge of +2, its 2 nearest Be (at first 2.25 Å away) move about 0.6 Å outwards, and its 2 nearest Hg (at first 2.67 Å away) move about 0.5 Å outwards. At a charge of 0, its 2 nearest Be (at first 2.25 Å away) move about 0.55 Å outwards, and its 2 nearest Hg (at first 2.67 Å away) move about 0.8 Å inwards. At a charge of −2, one Hg atom nearby moves 1.6 Å towards the site, and then has 1 Be at 2.44 Å and 1 Hg at 2.87 Å, while one other Hg atom moves 1.5 Å towards the site.", "These energies put the crystal 30 meV per atom above its competing phases of other formulas, which is within the functional's error, so it is taken as level with them, which narrows the chemical potentials' range or fixes them.", "The following capture's numbers are only for information, and aren't settled, since one of its two states is never stable. At a charge of +1 the defect can capture a hole from the valence-band top, which frees 1.19 eV. The atoms then move, by 16.0 amu^½ Å in mass-weighted distance, and give 1.06 eV to phonons, so the emission peaks at 0.13 eV. Of that relaxation, 0.11 eV is the correction for the cell's size, mostly for the ions' polarisation beyond it. The motion and its forces are only those within the cell. By the forces that set off that motion, the phonons' mean energy is 12 meV, and so the Huang–Rhys factor is 89. That makes the band 0.27 eV wide at half its height in the cold, and 0.56 eV at 300 K. The two states' parabolas cross 0.00 eV up, which is the classical barrier to capture without light. Any error in HSE06's gap passes into these energies. This capture is at the level (+2/+1), 1.19 eV above the valence-band top and 0.67 eV below the conduction-band bottom. That isn't among the levels above, since the state at a charge of +1 misses being stable by 0.46 eV where it comes nearest. In that state the electron traps itself. 36% of its orbital is on one Hg, with 35% in all on three Se nearby. The Hg's 3 bonds to Se, of 2.57 to 2.61 Å, lengthen by between 0.21 and 0.31 Å. The Hg moves 1.04 Å relative to those neighbours.", "That near the conduction-band bottom, and at so high a charge, (0/−2) may not lie in the gap at all, given the error of the correction for the cell's size.", "With the Fermi level at the valence-band top, the formation energy is 1.13 eV at a charge of +1. By these runs that charge is never stable.", "With the Fermi level less than 0.03 eV above the valence-band top its energy is below zero, so it would form until it had pushed the Fermi level back.", "The level (0/−2) lies inside r²SCAN's own conduction band, and would leave the gap if it moved with that edge to HSE06's. Only the nearest neighbours are listed, so longer bonds may be left out."]}, "run_times": {"this_property": ["Our DFT code, r²SCAN single point (8 atoms, 75 k-points): 6 s on 4 vCPUs (AMD EPYC).", "Our DFT code, HSE06 single point with band energies (8 atoms, 75 k-points, bands at 1 k-point): 32 s on 16 vCPUs (AMD EPYC).", "Our DFT code, r²SCAN single point with band energies (8 atoms, 5×5×5 k-mesh, bands at 4 k-points): 8 s on 4 vCPUs (AMD EPYC).", "Our DFT code, r²SCAN DFPT Γ-point phonons, permittivity and Born charges with their ground state (8 atoms, 147 k-points, further k-points of its own for the field's response): 46 s on 16 vCPUs (AMD EPYC).", "pydefect, finite-size charge corrections, 17 runs: 2 to 3 s each on 4 vCPUs (AMD EPYC), summing to 38 s.", "Its runs, timed or not, include those on the perfect crystal, and any on an element, but not those behind its hull of competing phases."]}}